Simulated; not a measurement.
{"formula": "K2Hf(AsO4)2", "space_group": "P-3", "property": "refractive index and optical absorption", "method": {"name": "r²SCAN by independent particles, moved to HSE06's gap, without excitons, local fields, phonons or spin–orbit coupling", "program": "dft", "known_error": "In our tests on 54 crystals with direct gaps over 1.2 eV, it missed the refractive index measured below the gap by 3% on average, while Abbe numbers were about a quarter too high, and absorption near the edge was often only half the measured."}, "notes": ["The onsets share the error of HSE06's gap. In our tests on 19 crystals other than halides to which it gave over 6 eV, HSE06 missed the measured gap, mostly an edge of absorption, by 0.65 eV on average, and was usually too narrow.", "The remaining notes are on the crystal's structure and ground state.", "The gap in r²SCAN is typically 20 to 30% too narrow, by our tests."], "structure": {"cell": {"a": 5.257, "c": 9.311}, "sites": [["K", "2d", "1/3", "2/3", 0.3524], ["Hf", "1a", 0, 0, 0], ["As", "2d", "1/3", "2/3", 0.8096], ["O", "2d", "1/3", "2/3", 0.6314], ["O", "6g", 0.0535, 0.343, 0.8696]], "relaxed_in": "r²SCAN", "starting_structure": "a calculated one, made by putting other elements into a structure from the Materials Project or the Crystallography Open Database and relaxing it with the learned potential PET-OMat"}, "values": {"refractive_index_at_long_wavelengths": 1.63, "electronic_permittivity": 2.67, "refractive_index_at_589_nm": 1.65, "birefringence_at_long_wavelengths": 0.003, "birefringence_at_589_nm": 0.003, "abbe_number": 51, "onset_of_direct_absorption_at_1_per_μm_eV": 6.7, "onset_above_band_gap_eV": 0.58, "onset_of_direct_absorption_at_10_per_μm_eV": 6.89, "direct_absorption_at_589_nm_per_μm": 0, "efficiency_of_an_ideal_solar_cell_0.5_μm_thick_by_direct_absorption_percent": 0.0}, "ground_state": {"method": "r²SCAN", "program": "dft", "energy_above_hull_meV_per_atom": 0, "magnetic_order": "none"}, "notes_on_the_results": {"notes": ["Every transition is moved up by 1.14 eV, which makes the least direct gap 6.19 eV, as in HSE06. The band gap in HSE06 is 6.12 eV, and without phonons nothing is absorbed between the two.", "The transition across r²SCAN's least direct gap, at Γ, is weak: its Kane energy 2|p|²/m is 0.07 eV, as a mean over polarisations (0.10 across c and 0.00 along c). That is summed over the 2 transitions within about 0.03 eV of the lowest. The first transition at that point whose mean Kane energy is 1 eV or more lies 0.67 eV higher.", "Direct absorption that is under 1 per μm, but can still matter in a thick piece, begins at the least direct gap of 6.19 eV.", "The polarisations' onsets lie close together: their spread, from where one reaches 1 per μm to where all do, is 0.01 eV.", "Up to 13 eV, the mean ε₂, smoothed by 0.1 eV, has peaks of 3.2 at 7.9 eV and 3.0 at 10.9 eV."]}, "run_times": {"this_property": ["HSE06 single point with band energies (13 atoms, 32 k-points, bands at 2 k-points): 15 s on 16 vCPUs (AMD EPYC).", "r²SCAN single point with independent-particle optics (13 atoms, 75 k-points, 112 bands, k·p interpolation between the k-points): 51 s on 4 vCPUs (Intel Xeon).", "r²SCAN single point with independent-particle optics (13 atoms, 75 k-points, 1 k-point for the optics, 33 empty bands): 16 s on 4 vCPUs (Intel Xeon).", "Together these used 8.5 vCPU-minutes."]}}